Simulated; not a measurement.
{"formula": "Y12Co5In", "space_group": "Immm", "property": "altermagnetism and spin splitting", "method": {"name": "r²SCAN", "program": "dft", "known_error": "Its classing of a given order agreed with a second analysis for all 137 antiferromagnets in our tests, so it is as sure as the calculated order and structure."}, "notes": ["The remaining notes are on the crystal's structure and ground state.", "r²SCAN can give a metal moments that are too large, or that the real one lacks, and can choose the wrong order."], "structure": {"cell": {"a": 9.538, "b": 9.46, "c": 9.941}, "sites": [["Y", "8l", 0, 0.3012, 0.316], ["Y", "8m", 0.1956, 0, 0.2144], ["Y", "8n", 0.1831, 0.2878, 0], ["Co", "2a", 0, 0, 0], ["Co", "4e", 0.3826, 0, 0], ["Co", "4j", 0.5, 0, 0.3916], ["In", "2c", 0.5, 0.5, 0]], "relaxed_in": "r²SCAN", "starting_structure": "a calculated one from the Alexandria database"}, "values": {"is_altermagnet": false, "largest_spin_moment_within_a_sphere_μB": 1.52}, "ground_state": {"method": "r²SCAN", "program": "dft", "energy_above_hull_meV_per_atom": 0, "magnetic_order": "antiferromagnetic"}, "notes_on_the_results": {"notes": ["In the calculated order, spins are parallel out to 4.05 Å, and opposed in all of the Co1–Co3 pairs at 4.85 Å and in none of the Co1–Co2 pairs at 5.89 Å. An element's sites are numbered as they come in the structure. The real crystal's pattern can be another.", "It isn't an altermagnet, since a translation takes one spin's atoms to the other's, which makes the two spins' bands the same at every k-point. None of the orders that were searched is one."]}}